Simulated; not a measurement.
{"formula": "TiGe2", "space_group": "Cmcm", "property": "Bader charges", "method": {"name": "r²SCAN, with Bader's analysis of the density", "program": "our DFT code", "known_error": "In our tests on over 100 crystals, our DFT code's and VASP's mean charges of an element differed by 0.01 e in the median, and by about 0.3 e at most, in perchlorates, where our DFT code's match a calculation with all the electrons."}, "notes": ["Sites are numbered by element in the order of the structure's list, and are given only where an element's atoms differ by 0.05 e or more.", "A Bader charge is not an oxidation state: in a salt it's usually smaller, and in an alloy it also counts how the atoms share the space.", "Our own script averages the atoms' charges, and gives any maximum of the density on a bond between two like atoms of a non-metal or metalloid to those atoms.", "Electrons between the atoms, as in an electride, count as an atom's unless the density has a maximum there."], "structure": {"cell": {"a": 3.657, "b": 14.356, "c": 3.674}, "sites": [["Ti", "4c", 0, 0.1063, 0.25], ["Ge", "4c", 0, 0.4387, 0.25], ["Ge", "4c", 0, 0.7497, 0.25]], "relaxed_in": "r²SCAN", "starting_structure": "a calculated one from the Open Quantum Materials Database"}, "values": {"mean_charges_e": {"Ti": 1.3, "Ge": -0.65}, "charges_of_unlike_sites_e": {"Ge1": -0.81, "Ge2": -0.5}, "mean_basin_volumes_Å3": {"Ti": 10.7, "Ge": 18.8}}, "ground_state": {"method": "r²SCAN", "program": "our DFT code", "energy_above_hull_meV_per_atom": 39, "magnetic_order": "none"}, "run_times": {"this_property": ["Our DFT code, r²SCAN single point with Bader charges (6 atoms, 1,080 k-points): 21 s on 4 vCPUs (AMD EPYC)."]}}